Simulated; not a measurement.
{"step": "Si2H6* + Br* → SiH3SiH2* + HBr*", "covered_by": "Br*, 12 in the cell, or 7.9 a nm²", "face": "TaSi₂(10-12)", "about": "Part of a network of reactions for the thermal atomic layer deposition of TaSi2 on itself. The slab was cut from the crystal at rev-vdW-DF2's lattice (a = 4.800, c = 6.586 Å), and is 7.6 Å thick, with its lowest 52% of atoms held and Si outermost. In rev-vdW-DF2 it had the lowest surface energy of 24 endings of 6 low-index faces that aren't polar, each in its smallest cell, at chemical potentials midway between those of the film's equilibria with its two neighbouring solids. In rev-vdW-DF2's tests of this slab with Cl, CO and an adatom, a finer k-mesh than the energies' moved an energy of adsorption by up to 0.009 eV (0.6%), a wider cell (where the site was the same) by 0.01 eV (0.7%), and more held layers by 0.06 eV (3.8%), where the percentages are of those energies' mean size.", "method": "Plane-wave PAW DFT in our DFT code. rev-vdW-DF2 made the structures and vibrations, from starts that learned potentials proposed, and r²SCAN+rVV10, optB88-vdW and RPBE are single points on those structures. optB88-vdW is close kin to rev-vdW-DF2, so their agreement shows little. RPBE has no dispersion, so it binds large fragments too weakly, to the slab and to each other. A star marks what is adsorbed. Energies are electronic, with no zero-point energy unless they say so. PET-MAD ran with D3 dispersion. The slab is Ta27Si60, with its lowest 45 atoms held, in a cell of 1.53 nm² by 27.5 Å, with a dipole correction. Its k-mesh is 2×2 shifted for structures and 3×3 shifted for energies, which are extrapolated from a Gaussian smearing of 0.2 eV. Each energy had a search for lower electronic states. rev-vdW-DF2's also tested for a magnet, and the other methods have spin only where it found one. In a bond or a structure the slab's atoms are marked (s) and the layer's (l), and z is from the slab's highest atom under the layer alone. Atoms count as bonded within 1.22 times the sum of their covalent radii plus 0.1 Å, and hollows of different stacking aren't told apart. Wavenumbers are with the slab held still, so by the reduced mass the stretch of a bond to one of its atoms is too low, by up to about half where that atom is much the lighter. The layer is held still too, so the stretch of a heavy atom's bond to one of its light atoms can be several times too low. The layer's copies are spectators, and whatever the equation names is added to them. Every structure has that same count, which stay whole on the slab but are arranged anew, and its energy is taken against the layer alone, as its own search arranged it, which needn't be the lowest way. What is added can squeeze the spectators into the rest of a small cell, which can cost more than on a wide face at this coverage. Only a metal atom that is added, bare or in a complex, may bond to spectators, and not if one of its ligands is their like. Any other bond to one counts as another species, and so as another step. Whether such a layer would form, or last at a process's temperature, isn't tested here. Each reactant and product is at its lowest found, in a cell of its own with the whole layer. But Si2H6* was sought by landing the free molecule, so a lower form may lie behind a barrier. A path may pass through such a form, and the values still count from the given one.", "the_layer_alone_in_rev-vdW-DF2": {"copies_by_their_bonds": {"Br to 1 Si and 1 Ta": 6, "Br to 1 Si": 5, "Br to 1 Ta": 1}, "it_rebuilds_the_face": "It moves atoms of the slab by up to about 1.4 Å."}, "search": "The learned potential PET-MAD began 18 scans and 40 guesses with the bonds half made, tried tops in 96 further arrangements of the spectators, and refined the lowest. A further search put DFT's top on the clean face among the spectators. DFT tried only the lowest few paths, and a lower one may exist. Moves between sites, of the spectators too, are taken to be faster than the step.", "known_errors": ["Against 15 barriers of small molecules on Ru, Rh, Ir and NiAl, derived from measurements (three are those of functionals that match molecular beams, one of them RPBE), the mean absolute error was 0.41 eV (46% of the mean size) in rev-vdW-DF2, 0.50 (55%) in r²SCAN+rVV10, 0.35 (39%) in optB88-vdW and 0.16 (18%) in RPBE. On average rev-vdW-DF2 put the 7 from the gas 0.56 eV (77%) too low, the 5 splittings on the surface 0.29 eV (31%) too low and the 3 recombinations 0.28 eV (22%) too high. In rev-vdW-DF2, 29 differences between them of over 0.2 eV (0.87 on average) were 58% off, and 86% had the right sign. So rev-vdW-DF2 missed our pass mark (0.2 eV and 25%, with differences under 50% off and 85% right in sign). RPBE met it. Trends between faces are barely tested. No measured case had a halogen, a precursor or a large ligand, or was on Mo or a silicide.", "That check is of clean faces. Among spectators only two values were checked, water's binding among O on Ru and CO's barrier to burning among O on Rh (with 0.44 of a layer, against the measured 0.5), and the mean absolute error was 0.18 eV (20% of the mean size) in rev-vdW-DF2, 0.33 (37%) in r²SCAN+rVV10, 0.18 (21%) in optB88-vdW and 0.27 (30%) in RPBE. These are too few for a pass.", "A lower arrangement may exist. A fragment that is no step's reactant has seldom had such a start.", "Of 161 random states and tops on covered faces, a search twice as long from another seed found one lower by over 0.1 eV for 29 (18%), by 1.12 eV at most, and only a higher one for 25. It found one for 1 of the 2 that had none.", "In 14 random cases with no spin in the narrower cells, VASP's r²SCAN+rVV10 gave the saddles' heights over their two ends within 0.008 eV of this program's on average (1.0% of their mean size), and 0.04 eV at worst."], "outcome": "The top is a saddle that was converged on DFT's forces, with a negative curvature along its mode. DFT relaxations from its two sides gave the structures before and after it. Those could stop at 0.05 eV/Å, so either may be a shelf and no true minimum.", "top_above_the_reactants_eV": {"covered": {"rev-vdW-DF2": 1.65, "r²SCAN+rVV10": 1.93, "optB88-vdW": 1.82, "RPBE": 2.34, "range": "0.69 eV, 36% of their mean size (0.28 eV without RPBE)"}, "clean": {"rev-vdW-DF2": 1.39, "r²SCAN+rVV10": 1.65, "optB88-vdW": 1.34, "RPBE": 1.31}}, "top_above_the_products_eV": {"covered": {"r²SCAN+rVV10": 1.32, "optB88-vdW": 1.18, "RPBE": 1.63}, "clean": {"rev-vdW-DF2": 0.3, "r²SCAN+rVV10": 0.43, "optB88-vdW": 0.14, "RPBE": 0.39}}, "reaction_energy_eV": {"covered": {"r²SCAN+rVV10": 0.61, "optB88-vdW": 0.64, "RPBE": 0.71, "signs": "agree"}}, "rise_of_the_top_from_the_clean_face_eV": {"rev-vdW-DF2": 2.85, "r²SCAN+rVV10": 3.17, "optB88-vdW": 2.73, "RPBE": 3.52, "range": "0.79 eV, 26% of their mean size (0.44 eV without RPBE)", "signs": "agree"}, "rates": {"about": "By transition-state theory, at kT/h over the highest in free energy of the top and the two sides, with no tunnelling, diffusion or count of equivalent paths. Where two fragments meet, a constant is per site, and is to be multiplied by both coverages. The adsorbate's atoms vibrate harmonically on a rigid slab, with imaginary modes and those under 50 cm⁻¹ raised to that, which understates the entropy of what is loosely bound. They leave out the layer's own vibrations and the entropy of its arrangements.", "°C": [200, 300, 400], "forward": {"rev-vdW-DF2_zero_point_change_to_the_top_eV": -0.07, "rev-vdW-DF2_prefactor_over_the_top_at_300_°C_per_s": "8.1e+10", "log10_rate_constant_per_s": {"rev-vdW-DF2": [-5.9, -3.0, -1.0], "r²SCAN+rVV10": [-8.9, -5.5, -3.0], "optB88-vdW": [-7.8, -4.5, -2.2], "RPBE": [-13.2, -9.1, -6.1], "range": [7.3, 6.1, 5.1], "range_without_RPBE": [3.0, 2.5, 2.0]}}, "backward": {"rev-vdW-DF2_zero_point_change_to_the_top_eV": -0.06, "rev-vdW-DF2_prefactor_over_the_top_at_300_°C_per_s": "4.4e+11", "log10_rate_constant_per_s": {"rev-vdW-DF2": [0.7, 2.6, 3.9], "r²SCAN+rVV10": [-1.8, 0.5, 2.1], "optB88-vdW": [-0.3, 1.8, 3.2], "RPBE": [-5.1, -2.2, -0.2], "range": [5.8, 4.8, 4.1], "range_without_RPBE": [2.5, 2.1, 1.8]}}}, "in_rev-vdW-DF2": {"apart": {"Si2H6*": "it lies clear of the slab", "Br*": "Br to 1 Si and 1 Ta", "HBr*": "it lies clear of the slab", "SiH3SiH2*": "Si to 1 Si"}, "along_the_path": {"before": {"eV_against_the_top_on_the_structures_mesh": -0.16, "parting_Si1–H2_Å": 1.6, "forming_H2–Br9_Å": 2.7, "bonded": "Si to 1 Si and 1 Ta; H to 1 Si; H to 1 Ta"}, "top": {"eV_against_the_top_on_the_structures_mesh": 0.0, "parting_Si1–H2_Å": 1.71, "forming_H2–Br9_Å": 2.0, "bonded": "Si to 1 Si and 1 Ta; H to 1 Ta"}, "after": {"eV_against_the_top_on_the_structures_mesh": -0.86, "parting_Si1–H2_Å": 6.04, "forming_H2–Br9_Å": 1.45, "bonded": "Si to 1 Si and 1 Ta; H to 1 Ta"}}, "at_the_top": {"bonds_to_the_slab_Å": {"Si1–Si(s)": [2.55], "Si1–Ta(s)": [3.08], "H3–Ta(s)": [1.94]}, "own_bonds_Å": {"Si1–H2": 1.71, "Si1–H3": 1.62, "Si1–H4": 1.48, "Si1–Si5": 2.4, "Si5–H6": 1.49, "Si5–H7": 1.48, "Si5–H8": 1.49}, "bader_charge_e": -0.39, "bader_charges_e": {"Si1": 1.39, "H2": -0.31, "H3": -0.61, "H4": -0.64, "Si5": 2.17, "H6": -0.65, "H7": -0.64, "H8": -0.63, "Br9": -0.46}, "work_function_eV": {"the_layer_alone": 5.26, "with_it": 5.44}, "wavenumbers_cm-1": "638i 65 73 75 99 124 138 174 240 285 404 451 505 516 683 726 808 831 878 920 1062 1129 1546 2152 2170 2204 2213", "to_the_nearest_spectators_Å": ["H4–Br(l) 2.88", "Si1–Br(l) 3.32", "Br9–Br(l) 3.33"]}}, "notes": ["Si2H6* is bound differently on the clean face (Si to 1 Si and 2 Ta; H to 1 Ta; Si to 1 Si and 1 Ta; H to 1 Si), so the two faces' values are of unlike states."], "doubts": ["Some of these results are doubtful; see the notes after them."], "notes_on_the_results": {"doubts": ["Si2H6*, with the layer, moves an atom of the slab by about 1.35 Å, so it doesn't simply lie on the face as that was cut.", "On PET-MAD 15 of 112 starts of Si2H6* broke up, so it may split where it reaches the slab, as most of those starts put it in a ready hole in the layer. Its state is only the lowest that stayed whole.", "On PET-MAD 13 of 40 starts of Si2H6* on the clean face broke up, so it may split as it lands. Its state is only the lowest that stayed whole.", "Br*, with the layer, moves an atom of the slab by about 1.46 Å, so it doesn't simply lie on the face as that was cut.", "In rev-vdW-DF2 3 of 4 starts of Br* didn't stay as they were. The lowest of those moved an atom of the surface by 2.0 Å, 0.56 eV below the given state, which may be short-lived.", "HBr*, with the layer, moves an atom of the slab by about 1.25 Å, so it doesn't simply lie on the face as that was cut.", "SiH3SiH2*, with the layer, moves an atom of the slab by about 1.19 Å, so it doesn't simply lie on the face as that was cut.", "In rev-vdW-DF2 2 of 4 starts of SiH3SiH2* didn't stay as they were. The lowest of those moved an atom of the surface by 2.0 Å, 0.64 eV below the given state, which may be short-lived.", "The top, with the layer, moves an atom of the slab by about 1.42 Å, so it doesn't simply lie on the face as that was cut."]}, "run_times": ["a search for a fragment's layers with the learned potential PET-MAD (109 atoms): 3,110 s on 16 vCPUs (AMD EPYC).", "anneals by molecular dynamics, and relaxations with a learned potential, and not DFT (99 atoms): 97 s on one shared H100.", "relaxations with a learned potential, and not DFT (99 atoms): 2 s on one shared H100.", "rev-vdW-DF2 relaxation of a slab in our DFT code, 5 runs (99 atoms): 123 to 202 s each on 16 vCPUs (AMD EPYC, Intel Xeon).", "rev-vdW-DF2 single point on a slab in our DFT code, with a search for lower electronic states, 4 runs (99 to 108 atoms): 35 to 674 s each on 16 vCPUs (AMD EPYC).", "a search for a fragment's poses with the learned potential PET-MAD (95 atoms): 487 s on 16 vCPUs (AMD EPYC).", "a search for a step's saddles with the learned potential PET-MAD, 3 runs (96 to 108 atoms): 2,007 to 2,728 s each on 16 vCPUs (AMD EPYC, Intel Xeon).", "a search for a fragment's poses among spectators with the learned potential PET-MAD (107 atoms): 854 s on 16 vCPUs (AMD EPYC).", "rev-vdW-DF2 search for a saddle and its ends in our DFT code, with the learned potential PET-MAD choosing the steps (108 atoms): 3,180 s on 16 vCPUs (Intel Xeon).", "r²SCAN+rVV10 single point on a slab in our DFT code, with a search for lower electronic states, 2 runs (99 to 108 atoms): 790 to 933 s each on 16 vCPUs (Intel Xeon).", "optB88-vdW single point on a slab in our DFT code, with a search for lower electronic states, 2 runs (99 to 108 atoms): 145 to 289 s each on 16 vCPUs (Intel Xeon).", "RPBE single point on a slab in our DFT code, with a search for lower electronic states, 2 runs (99 to 108 atoms): 63 to 66 s each on 16 vCPUs (AMD EPYC).", "rev-vdW-DF2 force constants of an adsorbate by finite differences in our DFT code, 2 runs (108 atoms): 492 to 933 s each on 16 vCPUs (AMD EPYC)."]}